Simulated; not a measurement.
{"material": "amorphous C₅₉H₃₂Si₉ at 2.151 g/cm³", "family": "covalent amorphous films", "design": {"base": "C", "second": "H", "second_percent": 32, "third": "Si", "third_percent": 9, "fourth": null, "fourth_percent": 0, "packing": 84}, "nominal_atomic_percent": {"C": 59.0, "H": 32.0, "Si": 9.0}, "method": "One cell of this glass, which learned potentials quenched from the melt and DFT then relaxed. One cell's values scatter about the glass's. Springs hindered gas molecules from forming while it was hot, and where there is Si they also hinder any O from bonding to C or H. The density is an input. So fast a quench leaves far more dangling bonds than a real film has, and the composition may really crystallise or unmix. VASP then calculated the cells in r²SCAN+rVV10 at one k-point, without spin. A cell counts as relaxed if no force is over 0.15 eV/Å. A learned potential proposes how the ions follow a strain or a field, and directions in which it slides are pinned. That can leave one cell's modulus a fifth too high. The moduli are Voigt's averages, an upper bound. Neighbours are counted within 0.4 Å of the sum of their covalent radii but not across four-membered rings, and their means are over the atoms other than hydrogen. The mean bond length averages each kind of bond's median, and leaves out bonds to hydrogen. The formation energy is from the elements' crystals and molecules, whose runs had their own cutoff and k-meshes, with no correction. The electrons' responses are plain r²SCAN's. The spectrum is of independent electrons on a finer mesh, with the empty bands raised by HSE06's shift. The index is at 633 nm, from ε∞ in a finite field, with that spectrum's dispersion. A defect's absorption can pull a cell's index below √ε∞.", "check_against_measurements": {"summary": "Against measurements on deposited films, at their measured densities, this method's mean error, and its root-mean-square error in a change, were: Young's modulus 15% high and 31% (9 cases, and 4 with no value); index 31% high and 76% (10 cases, and 7 with no value); dielectric constant κ 4% low and 23% (13 cases, and 1 with no value). Over amorphous materials of all sorts, they were 1% high and 2% for 50 bond lengths, and 1% high and 13% for 53 coordination numbers. The index did no better than predicting no change. No formation energy or thermal conductivity was compared.", "properties": {"Young's modulus": {"bar": "missed, with an error in a change of 31%, against a bar of 22% and 143% for predicting no change", "least_change_taken_as_resolved": "37%"}, "dielectric constant κ": {"bar": "missed, with an error in a change of 23%, against a bar of 15% and 40% for predicting no change", "least_change_taken_as_resolved": "27%"}, "mean bond length": {"bar": "missed, with an error in a change of 2.7% among films, against a bar of 2% and 22% for predicting no change", "least_change_taken_as_resolved": "4%"}, "mean coordination number": {"bar": "missed, with an error in a change of 13% (15% among films), against a bar of 10% and 69% for predicting no change", "least_change_taken_as_resolved": "17%"}}, "failed": {"refractive index": "an error in a change of 76%, against a bar of 3.5% and 18% for predicting no change"}}, "atoms_in_the_cell": {"C": 77, "H": 42, "Si": 11}, "density_g_per_cm3": 2.151, "youngs_modulus_gpa": 183.959, "mean_coordination": 3.455, "mean_bond_length_angstrom": 1.604, "formation_energy_ev_per_atom": 0.236, "pressure_gpa": 5.066, "bulk_modulus_gpa": 129.487, "shear_modulus_gpa": 72.813, "hse06_gap_between_levels_at_gamma_ev": 0.688, "failures": ["It gave no response to a field. The electrons didn't reach self-consistency."], "structure_from_the_learned_potential": {"cubic_cell_side_angstrom": 9.95, "positions_angstrom": {"C": [[7.458, 2.92, 7.854], [0.19, 0.855, 2.834], [1.336, 1.152, 8.341], [9.381, 0.1, 4.96], [8.347, 6.376, 4.12], [9.935, 1.504, 5.2], [7.989, 4.55, 0.351], [3.923, 6.357, 9.675], [9.733, 8.644, 0.83], [5.179, 7.593, 2.725], [2.135, 5.488, 2.858], [7.992, 3.309, 2.992], [7.303, 2.659, 1.767], [3.092, 6.782, 6.719], [0.122, 4.506, 3.612], [7.205, 8.881, 7.29], [3.474, 8.232, 6.963], [6.197, 9.897, 7.171], [6.807, 5.437, 0.81], [7.124, 4.045, 7.149], [7.043, 2.49, 9.252], [8.498, 2.018, 7.274], [9.295, 0.114, 0.666], [6.395, 1.594, 1.886], [4.497, 5.055, 3.511], [9.033, 7.785, 8.46], [9.383, 5.818, 3.354], [1.866, 6.821, 0.834], [3.544, 5.776, 2.843], [0.005, 7.816, 9.587], [0.349, 2.066, 3.753], [2.912, 8.128, 3.104], [3.946, 3.73, 4.019], [9.057, 6.703, 7.483], [4.579, 1.162, 5.728], [7.0, 8.271, 4.898], [8.739, 8.587, 3.077], [0.301, 4.533, 6.731], [2.613, 4.196, 4.832], [1.583, 4.662, 3.798], [5.82, 1.239, 3.161], [9.947, 6.61, 2.357], [0.11, 5.708, 7.552], [3.29, 6.878, 0.819], [6.107, 9.365, 4.748], [3.818, 0.06, 0.976], [2.53, 8.967, 7.864], [7.996, 7.765, 3.918], [1.303, 6.258, 1.956], [0.45, 8.985, 5.325], [8.008, 8.712, 8.398], [0.053, 1.256, 1.381], [5.569, 8.88, 2.372], [4.108, 3.634, 0.337], [7.513, 3.154, 0.455], [5.254, 9.506, 1.023], [9.485, 3.294, 3.354], [7.863, 4.451, 5.844], [8.078, 6.8, 6.435], [3.823, 7.127, 2.265], [7.817, 5.839, 5.378], [7.142, 6.874, 0.515], [2.526, 0.501, 7.676], [1.355, 1.9, 0.854], [6.34, 1.258, 9.412], [5.638, 0.118, 5.848], [0.981, 6.887, 9.635], [7.402, 7.987, 6.234], [8.975, 0.072, 3.466], [8.925, 2.419, 5.85], [5.697, 0.757, 8.18], [1.454, 2.306, 9.317], [9.517, 7.97, 2.037], [1.061, 5.781, 8.683], [9.232, 3.897, 6.055], [6.073, 0.796, 0.758], [5.818, 9.814, 3.411]], "H": [[7.018, 7.532, 1.357], [1.481, 2.81, 1.452], [2.171, 1.253, 1.106], [9.277, 2.056, 1.332], [2.752, 7.681, 4.082], [3.53, 3.229, 3.129], [2.783, 8.749, 8.902], [0.483, 8.903, 6.407], [8.062, 0.665, 3.367], [6.575, 7.27, 9.626], [0.219, 7.996, 4.94], [4.476, 8.285, 7.39], [9.368, 2.082, 7.926], [8.508, 9.918, 5.584], [0.629, 0.386, 8.628], [8.174, 6.901, 0.232], [2.207, 6.723, 6.079], [1.093, 0.242, 2.942], [1.521, 8.579, 7.747], [1.945, 8.324, 2.654], [7.787, 4.376, 2.888], [8.854, 4.752, 0.987], [3.06, 9.234, 0.999], [1.394, 2.383, 3.729], [5.388, 8.79, 0.214], [3.418, 9.074, 3.257], [3.698, 0.755, 5.206], [0.968, 4.86, 9.286], [8.193, 0.978, 7.32], [4.612, 2.724, 0.662], [1.45, 9.248, 4.973], [7.805, 9.336, 9.242], [2.988, 5.173, 5.182], [8.266, 4.81, 9.281], [3.535, 8.723, 5.99], [3.668, 0.732, 1.818], [3.407, 3.956, 1.108], [9.222, 0.372, 9.573], [3.68, 0.618, 0.055], [8.267, 0.174, 1.043], [6.629, 5.268, 1.872], [0.62, 2.998, 9.128]], "Si": [[3.119, 3.203, 8.738], [5.226, 5.07, 9.855], [1.419, 1.498, 6.497], [2.903, 5.725, 8.233], [7.397, 2.989, 4.768], [4.127, 1.48, 7.524], [5.739, 6.446, 4.108], [5.692, 5.017, 7.639], [4.669, 6.1, 6.055], [5.225, 2.392, 4.527], [1.976, 3.675, 6.539]]}}, "structure_relaxed_by_dft": {"cubic_cell_side_angstrom": 9.95, "positions_angstrom": {"C": [[7.503, 2.9, 7.909], [0.187, 0.854, 2.862], [1.306, 1.097, 8.369], [9.388, 0.095, 4.985], [7.98, 6.297, 4.052], [0.001, 1.493, 5.228], [8.042, 4.503, 0.364], [3.952, 6.384, 9.716], [9.689, 8.655, 0.88], [5.187, 7.557, 2.663], [2.06, 5.534, 2.927], [7.962, 3.294, 3.03], [7.275, 2.645, 1.804], [3.329, 6.814, 6.598], [0.046, 4.52, 3.64], [7.241, 8.898, 7.312], [3.492, 8.311, 6.802], [6.227, 9.905, 7.189], [6.841, 5.397, 0.737], [7.196, 4.057, 7.248], [7.058, 2.458, 9.288], [8.521, 2.002, 7.305], [9.27, 0.14, 0.697], [6.343, 1.603, 1.91], [4.443, 4.986, 3.381], [9.099, 7.855, 8.501], [9.214, 5.78, 3.309], [1.835, 6.775, 0.89], [3.483, 5.789, 2.854], [0.029, 7.846, 9.643], [0.354, 2.061, 3.786], [2.895, 8.146, 3.121], [3.883, 3.681, 3.98], [9.178, 6.769, 7.528], [4.585, 1.176, 5.771], [7.031, 8.342, 4.953], [8.663, 8.592, 3.113], [0.358, 4.55, 6.775], [2.635, 4.177, 4.845], [1.529, 4.706, 3.861], [5.797, 1.224, 3.192], [9.817, 6.583, 2.368], [0.193, 5.756, 7.58], [3.265, 6.847, 0.862], [6.116, 9.395, 4.784], [3.742, 0.039, 0.971], [2.574, 8.934, 7.814], [7.9, 7.788, 3.928], [1.226, 6.255, 2.0], [0.465, 8.968, 5.307], [8.052, 8.743, 8.438], [0.044, 1.273, 1.416], [5.551, 8.873, 2.371], [4.029, 3.659, 0.314], [7.532, 3.118, 0.489], [5.187, 9.525, 1.034], [9.464, 3.285, 3.38], [7.943, 4.484, 5.97], [8.285, 6.885, 6.426], [3.787, 7.138, 2.285], [8.036, 5.884, 5.511], [7.104, 6.809, 0.318], [2.52, 0.473, 7.698], [1.326, 1.947, 0.874], [6.311, 1.254, 9.44], [5.672, 0.152, 5.881], [0.995, 6.912, 9.674], [7.514, 8.065, 6.234], [8.956, 0.079, 3.508], [8.954, 2.42, 5.891], [5.68, 0.732, 8.219], [1.416, 2.281, 9.321], [9.417, 7.975, 2.054], [1.165, 5.831, 8.692], [9.289, 3.891, 6.122], [6.007, 0.821, 0.782], [5.824, 9.803, 3.424]], "H": [[6.574, 7.523, 0.928], [1.394, 2.899, 1.423], [2.183, 1.374, 1.181], [9.265, 2.073, 1.381], [2.633, 7.663, 4.063], [3.455, 3.123, 3.124], [2.93, 8.677, 8.818], [0.555, 8.88, 6.389], [8.065, 0.706, 3.418], [6.827, 6.963, 9.223], [0.203, 7.977, 4.933], [4.513, 8.509, 7.126], [9.388, 2.011, 7.963], [8.533, 9.925, 5.635], [0.627, 0.305, 8.666], [8.156, 7.003, 0.417], [2.467, 6.634, 5.942], [1.085, 0.227, 2.955], [1.572, 8.506, 7.745], [1.964, 8.407, 2.626], [7.759, 4.356, 2.895], [8.877, 4.718, 1.035], [2.995, 9.196, 0.959], [1.392, 2.395, 3.747], [5.358, 8.819, 0.214], [3.429, 9.061, 3.362], [3.706, 0.757, 5.252], [1.119, 4.89, 9.269], [8.179, 0.968, 7.301], [4.506, 2.743, 0.676], [1.443, 9.234, 4.9], [7.802, 9.347, 9.287], [3.042, 5.133, 5.195], [8.362, 4.737, 9.298], [3.371, 8.794, 5.829], [3.566, 0.679, 1.837], [3.32, 4.003, 1.072], [9.209, 0.396, 9.601], [3.604, 0.626, 0.062], [8.242, 0.217, 1.072], [6.68, 5.329, 1.819], [0.582, 2.975, 9.109]], "Si": [[3.066, 3.177, 8.717], [5.214, 5.039, 9.84], [1.409, 1.446, 6.534], [3.005, 5.847, 8.187], [7.4, 3.055, 4.843], [4.129, 1.448, 7.566], [5.84, 6.232, 3.813], [5.662, 4.907, 7.606], [5.052, 6.252, 6.028], [5.223, 2.415, 4.575], [1.983, 3.629, 6.552]]}}, "run_times": ["melt and quenches on learned NEPs in LAMMPS, and an anneal on PET-MAD-S 1.6, 6 runs (130 to 132 atoms): 8,474 to 9,779 s each on 4 vCPUs (AMD EPYC).", "r²SCAN+rVV10 relaxation in VASP, 6 runs (130 to 132 atoms): 401 to 1,259 s each on 16 vCPUs (AMD EPYC, Intel Xeon).", "r²SCAN response to a field in VASP (131 atoms): 1,426 s on 16 vCPUs (AMD EPYC).", "r²SCAN+rVV10 force constants in VASP (131 atoms): 632 s on 16 vCPUs (AMD EPYC).", "r²SCAN+rVV10 elastic constants in VASP, 6 runs (130 to 132 atoms): 602 to 1,091 s each on 16 vCPUs (AMD EPYC, Intel Xeon).", "HSE06 levels in VASP, 4 runs (130 to 132 atoms): 76 to 136 s each on 16 vCPUs (AMD EPYC, Intel Xeon).", "r²SCAN optical spectrum in VASP, 4 runs (130 to 132 atoms): 364 to 419 s each on 16 vCPUs (AMD EPYC).", "r²SCAN response to a field in VASP, with no result, 3 runs: 76 to 4,719 s each on 16 vCPUs (AMD EPYC)."]}